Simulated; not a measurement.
{"formula": "Sr2ZnZrS5", "space_group": "Cmc2_1", "property": "phonon spectrum", "method": {"name": "harmonic phonons by finite displacements in r²SCAN", "program": "The DFT code for the forces and phonopy 4.13 for the interpolation, with our own scripts for the force constants and sums", "known_error": "In our tests of r²SCAN on insulators without moments, the highest optical frequency at Γ, without any longitudinal shift, was typically 1.3% from the measured one (91 crystals) and the entropy at 298 K 1.2% (62), with nine in ten within about 6 and 4%, but one soft polar mode was 30% too low."}, "notes": ["The force constants are from frozen waves at 6 distinct wavevectors, on a superlattice that is at least 7 Å across.", "The LO–TO splitting is from Born charges and ε∞ found by perturbation theory with r²SCAN.", "The optical frequencies at Γ are without the shift of the longitudinal modes.", "On a superlattice under 10 Å across the displacements may be off by 5% or more, since it has few of the long waves on which they rest.", "The sums over the modes are given whether or not the crystal survives to each temperature, and leave out anharmonicity and thermal expansion.", "An instability between the calculated wavevectors could be missed, as could a weak one to a uniform strain.", "The Debye temperature is that of a Debye spectrum with the same mean frequency, and can lie far from the usual one, which rests on the sound waves.", "The dispersion's lines are in the reciprocal axes of the conventional cell, and run from Γ up to the wave that doubles the primitive cell. A point with * is interpolated, which is least sure for the lowest branches, and can make a real mode imaginary. At ζ = 0 the longitudinal modes have their shift for that direction. On a superlattice under 10 Å across, a low mode with * can be off by half or more, as one was in our test of HfVGe.", "Wavevectors q are in the reciprocal axes of the conventional cell. After ≡ comes the shortest equivalent one.", "The remaining notes are on the crystal's structure and ground state.", "The gap in r²SCAN is typically 20 to 30% too narrow, by our tests."], "values": {"has_imaginary_modes": false, "highest_frequency_cm-1": 363, "optical_frequencies_at_gamma_cm-1": [49, 52, 60, 60, 61, 66, 73, 80, 80, 84, 89, 90, 96, 101, 107, 111, 111, 118, 123, 143, 145, 156, 159, 181, 186, 190, 193, 209, 213, 213, 215, 222, 225, 227, 232, 238, 245, 247, 248, 268, 272, 283, 293, 302, 302, 303, 308, 328, 328, 339, 357], "highest_longitudinal_frequency_at_gamma_cm-1": 360, "frequencies_at_zone_boundary_cm-1": {"q = (1, 0, 0) ≡ (0, 1, 0)": [34, 44, 45, 50, 54, 55, 56, 72, 72, 73, 77, 78, 78, 79, 79, 92, 95, 106, 109, 121, 123, 125, 139, 148, 156, 162, 180, 181, 190, 192, 215, 216, 220, 224, 225, 226, 227, 233, 235, 242, 251, 255, 274, 276, 290, 302, 303, 306, 312, 314, 330, 339, 356, 363], "q = (0, 0, 1/2)": [34, 34, 37, 37, 53, 53, 63, 63, 64, 64, 81, 81, 84, 84, 95, 95, 102, 102, 108, 108, 130, 130, 150, 150, 153, 153, 184, 184, 192, 192, 214, 214, 216, 216, 223, 223, 230, 230, 242, 242, 254, 254, 273, 273, 298, 298, 302, 302, 308, 308, 328, 328, 355, 355], "q = (1, 0, 1/2) ≡ (0, 1, 1/2)": [42, 42, 48, 48, 50, 50, 64, 64, 68, 68, 78, 78, 80, 80, 97, 97, 100, 100, 107, 107, 124, 124, 150, 150, 152, 152, 180, 180, 191, 191, 215, 215, 221, 221, 226, 226, 229, 229, 240, 240, 255, 255, 275, 275, 298, 298, 302, 302, 313, 313, 333, 333, 360, 360], "q = (1/2, 1/2, 0)": [56, 58, 73, 76, 76, 77, 89, 90, 93, 96, 96, 105, 106, 110, 111, 112, 125, 131, 137, 141, 153, 160, 180, 182, 184, 187, 189, 189, 193, 198, 211, 214, 220, 222, 232, 232, 240, 243, 250, 251, 254, 259, 268, 272, 280, 282, 287, 290, 313, 322, 324, 326, 336, 348], "q = (1/2, 1/2, 1/2)": [57, 57, 75, 75, 77, 77, 88, 88, 95, 95, 101, 101, 107, 107, 111, 111, 127, 127, 139, 139, 158, 158, 181, 181, 186, 186, 189, 189, 195, 195, 213, 213, 222, 222, 230, 230, 240, 240, 250, 250, 257, 257, 274, 274, 280, 280, 288, 288, 317, 317, 324, 324, 343, 343]}, "dispersion_cm-1": {"(ζ, 0, 0)": {"ζ = 0": [0, 0, 0, 49, 52, 60, 60, 66, 73, 73, 80, 80, 88, 89, 90, 96, 101, 108, 111, 111, 118, 123, 143, 156, 159, 181, 186, 188, 193, 199, 209, 213, 213, 222, 225, 227, 231, 238, 245, 247, 248, 268, 272, 283, 286, 293, 302, 302, 308, 327, 328, 333, 339, 357], "ζ = 1/2*": [56, 58, 73, 76, 77, 77, 89, 90, 93, 93, 98, 105, 106, 110, 110, 112, 125, 130, 139, 140, 153, 160, 181, 181, 184, 187, 190, 190, 192, 198, 211, 214, 220, 222, 232, 233, 239, 244, 249, 252, 253, 260, 268, 272, 280, 282, 287, 289, 313, 321, 324, 326, 335, 348], "ζ = 1": [34, 44, 45, 50, 54, 55, 56, 72, 72, 73, 77, 78, 78, 79, 79, 92, 95, 106, 109, 121, 123, 125, 139, 148, 156, 162, 180, 181, 190, 192, 215, 216, 220, 224, 225, 226, 227, 233, 235, 242, 251, 255, 274, 276, 290, 302, 303, 306, 312, 314, 330, 339, 356, 363]}, "(0, ζ, 0)": {"ζ = 0": [0, 0, 0, 49, 52, 60, 61, 61, 66, 73, 80, 80, 84, 90, 92, 96, 101, 107, 111, 113, 122, 123, 143, 145, 156, 160, 181, 186, 190, 193, 213, 213, 215, 221, 225, 227, 228, 232, 239, 245, 248, 267, 268, 283, 293, 299, 302, 303, 303, 317, 328, 339, 352, 360], "ζ = 1/2*": [23, 27, 41, 48, 50, 56, 60, 64, 66, 73, 77, 79, 82, 82, 91, 93, 106, 107, 111, 114, 118, 123, 145, 146, 156, 161, 180, 183, 190, 193, 214, 215, 216, 223, 225, 226, 229, 233, 237, 243, 249, 261, 271, 279, 291, 302, 303, 305, 307, 316, 329, 339, 354, 361], "ζ = 1": [34, 44, 45, 50, 54, 55, 56, 72, 72, 73, 77, 78, 78, 79, 79, 92, 95, 106, 109, 121, 123, 125, 139, 148, 156, 162, 180, 181, 190, 192, 215, 216, 220, 224, 225, 226, 227, 233, 235, 242, 251, 255, 274, 276, 290, 302, 303, 306, 312, 314, 330, 339, 356, 363]}, "(0, 0, ζ)": {"ζ = 0": [0, 0, 0, 49, 58, 60, 60, 61, 67, 73, 80, 80, 84, 89, 96, 99, 101, 107, 111, 112, 118, 130, 145, 146, 156, 159, 184, 186, 190, 193, 209, 213, 215, 217, 222, 227, 230, 232, 238, 246, 247, 264, 270, 272, 293, 302, 302, 303, 307, 308, 327, 329, 352, 357], "ζ = 1/4*": [18, 20, 29, 47, 49, 59, 60, 61, 68, 74, 78, 82, 83, 84, 97, 98, 98, 106, 108, 110, 125, 131, 146, 148, 154, 157, 184, 185, 190, 193, 211, 213, 215, 217, 221, 227, 228, 232, 240, 245, 249, 260, 272, 273, 294, 301, 302, 303, 307, 308, 328, 329, 353, 356], "ζ = 1/2": [34, 34, 37, 37, 53, 53, 63, 63, 64, 64, 81, 81, 84, 84, 95, 95, 102, 102, 108, 108, 130, 130, 150, 150, 153, 153, 184, 184, 192, 192, 214, 214, 216, 216, 223, 223, 230, 230, 242, 242, 254, 254, 273, 273, 298, 298, 302, 302, 308, 308, 328, 328, 355, 355]}}, "density_of_states": {"bin_width_cm-1": 20, "percent_of_modes": [0, 1, 5, 9, 9, 8, 7, 4, 2, 10, 7, 8, 8, 5, 5, 5, 4, 3, 0]}, "mean_frequency_cm-1": 185, "mean_frequency_by_element_cm-1": {"Sr": 110, "Zn": 138, "Zr": 147, "S": 232}, "debye_temperature_of_the_mean_frequency_K": 355, "widest_gap_cm-1": 0, "zero_point_energy_meV_per_atom": 34.4, "vibrational_free_energy_meV_per_atom": {"50 K": 34, "100 K": 30, "200 K": 12, "298 K": -17, "600 K": -146, "1000 K": -378}, "vibrational_entropy_J_per_K_mol_atoms": {"50 K": 3.5, "100 K": 10.8, "200 K": 23.4, "298 K": 32.3, "600 K": 49.0, "1000 K": 61.6}, "isochoric_heat_capacity_J_per_K_mol_atoms": {"50 K": 6.8, "100 K": 14.6, "200 K": 21.1, "298 K": 23.1, "600 K": 24.5, "1000 K": 24.8}, "isochoric_specific_heat_at_298_K_J_per_g_K": 0.422, "mean_on_site_force_constant_N_per_m": {"Sr": 75, "Zn": 108, "Zr": 151, "S": 111}, "rms_displacement_along_one_axis_at_298_K_Å": {"Sr": 0.11, "Zn": 0.122, "Zr": 0.096, "S": 0.095}, "rms_displacement_along_one_axis_at_0_K_Å": {"Sr": 0.046, "Zn": 0.051, "Zr": 0.041, "S": 0.052}, "rms_displacement_by_axis_at_298_K_Å": {"Sr": {"a": 0.088, "b": 0.113, "c": 0.125}, "Zn": {"a": 0.103, "b": 0.145, "c": 0.114}, "Zr": {"a": 0.093, "b": 0.091, "c": 0.102}, "S": {"a": 0.089, "b": 0.096, "c": 0.099}}}, "structure": {"cell": {"a": 3.896, "b": 17.251, "c": 12.275}, "sites": [["Sr", "4a", 0, 0.1079, 0], ["Sr", "4a", 0, 0.1251, 0.371], ["Zn", "4a", 0, 0.4451, 0.237], ["Zr", "4a", 0, 0.2106, 0.6656], ["S", "4a", 0, 0.0595, 0.6343], ["S", "4a", 0, 0.2851, 0.0246], ["S", "4a", 0, 0.3045, 0.3075], ["S", "4a", 0, 0.3546, 0.6798], ["S", "4a", 0, 0.4999, 0.4029]], "relaxed_in": "r²SCAN", "starting_structure": "a calculated one from the Alexandria database"}, "ground_state": {"method": "r²SCAN", "program": "dft", "energy_above_hull_meV_per_atom": 20, "magnetic_order": "none"}, "notes_on_the_results": {"notes": ["The zone's boundary is listed only where a wave doubles the cell. The softest mode there has 57% of its kinetic energy on Sr, 20% on S and 17% on Zr. Sr moves furthest.", "The spectrum has no gap wider than 6 cm⁻¹."]}, "run_times": {"this_property": ["r²SCAN single point (18 atoms, 80 k-points): 53 s on 4 vCPUs (Intel Xeon).", "r²SCAN single point, 144 runs: from 17 s (18 atoms, 80 k-points) to 77 s (36 atoms, 40 k-points) on 16 vCPUs (Intel Xeon), summing to 1.8 h.", "r²SCAN DFPT permittivity and Born charges with their ground state (18 atoms, 81 k-points, further k-points of its own for the field's response): 80 s on 16 vCPUs (Intel Xeon).", "phonopy, phonon spectrum and thermal properties from given force constants (18 atoms): 7 s on 4 vCPUs (Intel Xeon).", "phonopy, phonon density of states from given force constants (18 atoms): 3 s on 4 vCPUs (Intel Xeon).", "phonopy, phonon dispersion from given force constants (18 atoms): 2 s on 4 vCPUs (Intel Xeon).", "Together these used 29 vCPU-hours."]}}